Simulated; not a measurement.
{"step": "H2O* → OH* + H*", "covered_by": "SiCl*, 6 in the cell, or 5.4 a nm²", "face": "CoSi₂(111)", "about": "Part of a network of reactions for the thermal atomic layer deposition of CoSi2 on itself. The slab was cut from the crystal at rev-vdW-DF2's lattice (a = 5.349 Å), and is 10.7 Å thick, with its lowest 50% of atoms held and Si outermost. In rev-vdW-DF2 it had the lowest surface energy of 18 endings of 9 low-index faces that aren't polar, each in its smallest cell, at chemical potentials midway between those of the film's equilibria with its two neighbouring solids. In rev-vdW-DF2's tests of this slab with Cl, CO and an adatom, a finer k-mesh than the energies' moved an energy of adsorption by up to 0.02 eV (1.6%), a wider cell (where the site was the same) by 0.01 eV (1.2%), and more held layers by 0.09 eV (7.5%), where the percentages are of those energies' mean size.", "method": "Plane-wave PAW DFT in our DFT code. rev-vdW-DF2 made the structures and vibrations, from starts that learned potentials proposed, and r²SCAN+rVV10, optB88-vdW and RPBE are single points on those structures. optB88-vdW is close kin to rev-vdW-DF2, so their agreement shows little. RPBE has no dispersion, so it binds large fragments too weakly, to the slab and to each other. A star marks what is adsorbed. Energies are electronic, with no zero-point energy unless they say so. PET-MAD ran with D3 dispersion. The slab is Co36Si72, with its lowest 54 atoms held, in a cell of 1.12 nm² by 27.5 Å, with a dipole correction. Its k-mesh is 2×2 shifted for structures and 3×3 shifted for energies, which are extrapolated from a Gaussian smearing of 0.2 eV. Each energy had a search for lower electronic states. rev-vdW-DF2's also tested for a magnet, and the other methods have spin only where it found one. In a bond or a structure the slab's atoms are marked (s) and the layer's (l), and z is from the slab's highest atom under the layer alone. Atoms count as bonded within 1.22 times the sum of their covalent radii plus 0.1 Å, and hollows of different stacking aren't told apart. Wavenumbers are with the slab held still, so by the reduced mass the stretch of a bond to one of its atoms is too low, by up to about half where that atom is much the lighter. The layer is held still too, so the stretch of a heavy atom's bond to one of its light atoms can be several times too low. The layer's copies are spectators, and whatever the equation names is added to them. Every structure has that same count, which stay whole on the slab but are arranged anew, and its energy is taken against the layer alone, as its own search arranged it, which needn't be the lowest way. What is added can squeeze the spectators into the rest of a small cell, which can cost more than on a wide face at this coverage. Only a metal atom that is added, bare or in a complex, may bond to spectators, and not if one of its ligands is their like. Any other bond to one counts as another species, and so as another step. Whether such a layer would form, or last at a process's temperature, isn't tested here. Each reactant and product is at its lowest found, in a cell of its own with the whole layer.", "the_layer_alone_in_rev-vdW-DF2": {"copies_by_their_bonds": {"Si to 1 Co and 2 Si": 6}, "contacts_of_bonding_length_between_copies": {"Si–Si": 6}}, "search": "The learned potential PET-MAD began 18 scans and 40 guesses with the bonds half made, tried tops in 64 further arrangements of the spectators, and refined the lowest. DFT tried 1 of its lowest paths, and a lower one may exist. Moves between sites, of the spectators too, are taken to be faster than the step.", "known_errors": ["Against 15 barriers of small molecules on Ru, Rh, Ir and NiAl, derived from measurements (three are those of functionals that match molecular beams, one of them RPBE), the mean absolute error was 0.41 eV (46% of the mean size) in rev-vdW-DF2, 0.50 (55%) in r²SCAN+rVV10, 0.35 (39%) in optB88-vdW and 0.16 (18%) in RPBE. On average rev-vdW-DF2 put the 7 from the gas 0.56 eV (77%) too low, the 5 splittings on the surface 0.29 eV (31%) too low and the 3 recombinations 0.28 eV (22%) too high. In rev-vdW-DF2, 29 differences between them of over 0.2 eV (0.87 on average) were 58% off, and 86% had the right sign. So rev-vdW-DF2 missed our pass mark (0.2 eV and 25%, with differences under 50% off and 85% right in sign). RPBE met it. Trends between faces are barely tested. No measured case had a halogen, a precursor or a large ligand, or was on Mo or a silicide.", "That check is of clean faces. Among spectators only two values were checked, water's binding among O on Ru and CO's barrier to burning among O on Rh (with 0.44 of a layer, against the measured 0.5), and the mean absolute error was 0.18 eV (20% of the mean size) in rev-vdW-DF2, 0.33 (37%) in r²SCAN+rVV10, 0.18 (21%) in optB88-vdW and 0.27 (30%) in RPBE. These are too few for a pass.", "A lower arrangement may exist. A fragment that is no step's reactant has seldom had such a start.", "Of 161 random states and tops on covered faces, a search twice as long from another seed found one lower by over 0.1 eV for 29 (18%), by 1.12 eV at most, and only a higher one for 25. It found one for 1 of the 2 that had none.", "In 14 random cases with no spin in the narrower cells, VASP's r²SCAN+rVV10 gave the saddles' heights over their two ends within 0.008 eV of this program's on average (1.0% of their mean size), and 0.04 eV at worst."], "outcome": "The top is a saddle that was converged on DFT's forces, with a negative curvature along its mode. DFT relaxations from its two sides gave the structures before and after it. Those could stop at 0.05 eV/Å, so either may be a shelf and no true minimum.", "top_above_the_reactants_eV": {"covered": {"rev-vdW-DF2": 0.4, "r²SCAN+rVV10": 0.38, "optB88-vdW": 0.43, "RPBE": 0.47, "range": "0.09 eV, 21% of their mean size (0.05 eV without RPBE)"}, "clean": {"rev-vdW-DF2": 0.38, "r²SCAN+rVV10": 0.38, "optB88-vdW": 0.4, "RPBE": 0.47}}, "top_above_the_free_molecule_eV": {"covered": {"rev-vdW-DF2": -0.08, "r²SCAN+rVV10": -0.17, "optB88-vdW": -0.04, "RPBE": 0.44, "range": "0.61 eV, 334% of their mean size (0.13 eV without RPBE)", "signs": "differ, but only by RPBE's"}, "clean": {"rev-vdW-DF2": 0.03, "r²SCAN+rVV10": -0.08, "optB88-vdW": 0.08, "RPBE": 0.45}}, "top_above_the_products_eV": {"covered": {"rev-vdW-DF2": 0.85, "r²SCAN+rVV10": 0.98, "optB88-vdW": 0.93, "RPBE": 0.89, "range": "0.13 eV, 14% of their mean size (0.13 eV without RPBE)"}, "clean": {"rev-vdW-DF2": 1.09, "r²SCAN+rVV10": 1.25, "optB88-vdW": 1.15, "RPBE": 1.1}}, "reaction_energy_eV": {"covered": {"rev-vdW-DF2": -0.45, "r²SCAN+rVV10": -0.6, "optB88-vdW": -0.49, "RPBE": -0.42, "range": "0.18 eV, 37% of their mean size (0.15 eV without RPBE)", "signs": "agree"}, "clean": {"rev-vdW-DF2": -0.71, "r²SCAN+rVV10": -0.87, "optB88-vdW": -0.75, "RPBE": -0.63}}, "rise_of_the_top_from_the_clean_face_eV": {"rev-vdW-DF2": -0.11, "r²SCAN+rVV10": -0.09, "optB88-vdW": -0.12, "RPBE": -0.01, "range": "0.11 eV, of values near zero (0.03 eV without RPBE)", "signs": "too near zero to tell"}, "rates": {"about": "By transition-state theory, at kT/h over the highest in free energy of the top and the two sides, with no tunnelling, diffusion or count of equivalent paths. Where two fragments meet, a constant is per site, and is to be multiplied by both coverages. The adsorbate's atoms vibrate harmonically on a rigid slab, with imaginary modes and those under 50 cm⁻¹ raised to that, which understates the entropy of what is loosely bound. They leave out the layer's own vibrations and the entropy of its arrangements.", "°C": [200, 300, 400], "forward": {"rev-vdW-DF2_zero_point_change_to_the_top_eV": -0.19, "rev-vdW-DF2_prefactor_over_the_top_at_300_°C_per_s": "4.4e+12", "log10_rate_constant_per_s": {"rev-vdW-DF2": [10.3, 10.7, 11.1], "r²SCAN+rVV10": [10.6, 11.0, 11.3], "optB88-vdW": [10.0, 10.5, 10.8], "RPBE": [9.6, 10.2, 10.6], "range": [1.0, 0.8, 0.7], "range_without_RPBE": [0.6, 0.5, 0.5]}}, "backward": {"rev-vdW-DF2_zero_point_change_to_the_top_eV": -0.07, "rev-vdW-DF2_prefactor_over_the_top_at_300_°C_per_s": "4.3e+12", "log10_rate_constant_per_s": {"rev-vdW-DF2": [4.2, 5.7, 6.8], "r²SCAN+rVV10": [2.9, 4.6, 5.9], "optB88-vdW": [3.4, 5.0, 6.2], "RPBE": [3.8, 5.4, 6.5], "range": [1.3, 1.1, 0.9], "range_without_RPBE": [1.3, 1.1, 0.9]}}, "from_the_gas": {"about": "Of an ideal gas that is trapped at every collision, and then either leaves or takes this step, on 15 sites a nm². It assumes a free way to where the path begins, which may be a ready hole in the layer, so the real chance may be orders of magnitude lower.", "collisions_per_site_and_s_at_10_Pa": [19000.0, 17000.0, 16000.0], "log10_chance_per_collision_if_the_way_in_is_free": {"rev-vdW-DF2": [-1.2, -1.4, -1.6], "r²SCAN+rVV10": [-0.4, -0.7, -0.9], "optB88-vdW": [-1.5, -1.7, -1.8], "RPBE": [-6.6, -6.0, -5.4], "range": [6.2, 5.3, 4.5], "range_without_RPBE": [1.1, 1.0, 0.9]}}}, "in_rev-vdW-DF2": {"apart": {"H2O*": "O to 1 Si", "H*": "H to 1 Co and 1 Si", "OH*": "O to 1 Si"}, "along_the_path": {"before": {"eV_against_the_top_on_the_structures_mesh": -0.4, "parting_O1–H2_Å": 0.99, "bonded": "O to 1 Si"}, "top": {"eV_against_the_top_on_the_structures_mesh": 0.0, "parting_O1–H2_Å": 1.29, "bonded": "O to 1 Si; H to 1 Co"}, "after": {"eV_against_the_top_on_the_structures_mesh": -0.95, "parting_O1–H2_Å": 2.53, "bonded": "O to 1 Si; H to 1 Co and 1 Si"}}, "at_the_top": {"bonds_to_the_slab_Å": {"O1–Si(s)": [1.81], "H2–Co(s)": [1.82]}, "own_bonds_Å": {"O1–H3": 0.99}, "bader_charge_e": -0.42, "bader_charges_e": {"O1": -1.27, "H2": 0.27, "H3": 0.58}, "work_function_eV": {"the_layer_alone": 4.97, "with_it": 4.83}, "wavenumbers_cm-1": "1234i 129 239 368 479 695 898 1162 3400", "to_the_nearest_spectators_Å": ["H3–Cl(l) 2.29", "H3–Cl(l) 3.79", "H2–Si(l) 4.22"], "structure_Å": "O1 0.00 0.00 1.71; H2 1.05 0.40 1.07; H3 0.12 -0.71 2.39; Si(s) -0.50 -0.48 0.04; Co(s) 1.45 0.58 -0.70; Cl(l) -0.46 -2.67 3.40; Cl(l) 3.18 -2.74 3.35; Si(l) 5.21 -0.18 1.48"}}, "doubts": ["The barrier to getting through the layer from the gas has no estimate here, and may be what limits this step."], "run_times": ["a search for a fragment's layers with the learned potential PET-MAD (144 atoms): 2,757 s on 16 vCPUs (AMD EPYC).", "anneals by molecular dynamics, and relaxations with a learned potential, and not DFT (120 atoms): 123 s on one shared H100.", "relaxations with a learned potential, and not DFT (120 atoms): 1 s on one shared H100.", "rev-vdW-DF2 relaxation of a slab in our DFT code, 3 runs (120 atoms): 65 to 99 s each on 16 vCPUs (AMD EPYC, Intel Xeon).", "rev-vdW-DF2 single point on a slab in our DFT code, with a search for lower electronic states, 3 runs (120 to 123 atoms): 75 to 396 s each on 16 vCPUs (AMD EPYC, Intel Xeon).", "a search for a fragment's poses with the learned potential PET-MAD (111 atoms): 383 s on 16 vCPUs (AMD EPYC).", "a search for a step's saddles with the learned potential PET-MAD, 2 runs (111 to 123 atoms): 1,791 to 2,927 s each on 16 vCPUs (AMD EPYC).", "a search for a fragment's poses among spectators with the learned potential PET-MAD (123 atoms): 393 s on 16 vCPUs (AMD EPYC).", "rev-vdW-DF2 search for a saddle and its ends in our DFT code, with the learned potential PET-MAD choosing the steps (123 atoms): 916 s on 16 vCPUs (Intel Xeon).", "r²SCAN+rVV10 single point on a slab in our DFT code, with a search for lower electronic states, 2 runs (120 to 123 atoms): 157 to 321 s each on 16 vCPUs (AMD EPYC, Intel Xeon).", "optB88-vdW single point on a slab in our DFT code, with a search for lower electronic states, 2 runs (120 to 123 atoms): 76 to 83 s each on 16 vCPUs (AMD EPYC, Intel Xeon).", "RPBE single point on a slab in our DFT code, with a search for lower electronic states, 2 runs (120 to 123 atoms): 60 to 74 s each on 16 vCPUs (AMD EPYC).", "rev-vdW-DF2 force constants of an adsorbate by finite differences in our DFT code (123 atoms): 269 s on 16 vCPUs (AMD EPYC)."]}